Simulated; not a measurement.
{"step": "MoH2Cp2* + O* → MoH2(Cp)* + cyclo[CH(O)CHCHCHCH]*", "covered_by": "O*, 18 in the cell, or 10.8 a nm²", "abbreviations": {"Cp": "cyclopentadienyl, C5H5"}, "face": "Mo(321)", "about": "Part of a network of reactions for the thermal atomic layer deposition of Mo on itself. The slab was cut from the crystal at rev-vdW-DF2's lattice (a = 3.149 Å), and is 8.2 Å thick, with its lowest 45% of atoms held. It has narrow (110) terraces, between close-packed steps. In rev-vdW-DF2's tests of this slab with Cl, CO and an adatom, a finer k-mesh than the energies' moved an energy of adsorption by up to 0.02 eV (0.9%), a wider cell (where the site was the same) by 0.010 eV (0.5%), and more held layers by 0.007 eV (0.4%), where the percentages are of those energies' mean size.", "method": "Plane-wave PAW DFT in our DFT code. rev-vdW-DF2 made the structures and vibrations, from starts that learned potentials proposed, and r²SCAN+rVV10, optB88-vdW and RPBE are single points on those structures. optB88-vdW is close kin to rev-vdW-DF2, so their agreement shows little. RPBE has no dispersion, so it binds large fragments too weakly, to the slab and to each other. A star marks what is adsorbed. Energies are electronic, with no zero-point energy unless they say so. PET-MAD ran with D3 dispersion. The slab is Mo99, with its lowest 45 atoms held, in a cell of 1.67 nm² by 27.5 Å, with a dipole correction. Its k-mesh is 2×2 shifted for structures and 2×2 shifted for energies, which are extrapolated from a Gaussian smearing of 0.2 eV. Each energy had a search for lower electronic states. rev-vdW-DF2's also tested for a magnet, and the other methods have spin only where it found one. In a bond or a structure the slab's atoms are marked (s) and the layer's (l), and z is from the slab's highest atom under the layer alone. Atoms count as bonded within 1.22 times the sum of their covalent radii plus 0.1 Å, and hollows of different stacking aren't told apart. Wavenumbers are with the slab held still, so by the reduced mass the stretch of a bond to one of its atoms is too low, by up to about half where that atom is much the lighter. The layer is held still too, so the stretch of a heavy atom's bond to one of its light atoms can be several times too low. The layer's copies are spectators, and whatever the equation names is added to them. Every structure has that same count, which stay whole on the slab but are arranged anew, and its energy is taken against the layer alone, as its own search arranged it, which needn't be the lowest way. What is added can squeeze the spectators into the rest of a small cell, which can cost more than on a wide face at this coverage. Only a metal atom that is added, bare or in a complex, may bond to spectators, and not if one of its ligands is their like. Any other bond to one counts as another species, and so as another step. Whether such a layer would form, or last at a process's temperature, isn't tested here. Each reactant and product is at its lowest found, in a cell of its own with the whole layer. But MoH2Cp2* was sought by landing the free molecule, so a lower form may lie behind a barrier. A path may pass through such a form, and the values still count from the given one.", "the_layer_alone_in_rev-vdW-DF2": {"copies_by_their_bonds": {"O to 3 Mo": 18}}, "search": "The learned potential PET-MAD began 64 scans, tried tops in 48 further arrangements of the spectators, and refined the lowest. Another search began from a low pose of MoH2Cp2* that DFT had relaxed. DFT tried only the lowest few paths, and a lower one may exist. Moves between sites, of the spectators too, are taken to be faster than the step.", "known_errors": ["Against 15 barriers of small molecules on Ru, Rh, Ir and NiAl, derived from measurements (three are those of functionals that match molecular beams, one of them RPBE), the mean absolute error was 0.41 eV (46% of the mean size) in rev-vdW-DF2, 0.50 (55%) in r²SCAN+rVV10, 0.35 (39%) in optB88-vdW and 0.16 (18%) in RPBE. On average rev-vdW-DF2 put the 7 from the gas 0.56 eV (77%) too low, the 5 splittings on the surface 0.29 eV (31%) too low and the 3 recombinations 0.28 eV (22%) too high. In rev-vdW-DF2, 29 differences between them of over 0.2 eV (0.87 on average) were 58% off, and 86% had the right sign. So rev-vdW-DF2 missed our pass mark (0.2 eV and 25%, with differences under 50% off and 85% right in sign). RPBE met it. Trends between faces are barely tested. No measured case had a halogen, a precursor or a large ligand, or was on Mo or a silicide.", "In all 26 whole reactions that were checked against tabulated enthalpies (of metal halides, carbonyls and RuO₄), all four methods put the way from the gaseous precursor to the film too far uphill, by a mean 1.6 to 1.9 eV a molecule (47% to 57% of the mean size). Their spread doesn't show this error, and how it's shared among the steps is unknown.", "That check is of clean faces. Among spectators only two values were checked, water's binding among O on Ru and CO's barrier to burning among O on Rh (with 0.44 of a layer, against the measured 0.5), and the mean absolute error was 0.18 eV (20% of the mean size) in rev-vdW-DF2, 0.33 (37%) in r²SCAN+rVV10, 0.18 (21%) in optB88-vdW and 0.27 (30%) in RPBE. These are too few for a pass.", "A lower arrangement may exist. A fragment that is no step's reactant has seldom had such a start.", "Of 161 random states and tops on covered faces, a search twice as long from another seed found one lower by over 0.1 eV for 29 (18%), by 1.12 eV at most, and only a higher one for 25. It found one for 1 of the 2 that had none.", "In 14 random cases with no spin in the narrower cells, VASP's r²SCAN+rVV10 gave the saddles' heights over their two ends within 0.008 eV of this program's on average (1.0% of their mean size), and 0.04 eV at worst."], "outcome": "The top is a saddle that was converged on DFT's forces, with a negative curvature along its mode. DFT relaxations from its two sides gave the structures before and after it. Those could stop at 0.05 eV/Å, so either may be a shelf and no true minimum. It's the highest point of a path of several stages, not all of which DFT followed.", "top_above_the_reactants_eV": {"covered": {"rev-vdW-DF2": 2.86, "r²SCAN+rVV10": 3.1, "optB88-vdW": 2.84, "RPBE": 2.57, "range": "0.53 eV, 19% of their mean size (0.26 eV without RPBE)"}}, "rates": {"about": "By transition-state theory, at kT/h over the highest in free energy of the top and the two sides, with no tunnelling, diffusion or count of equivalent paths. Where two fragments meet, a constant is per site, and is to be multiplied by both coverages. The adsorbate's atoms vibrate harmonically on a rigid slab, with imaginary modes and those under 50 cm⁻¹ raised to that, which understates the entropy of what is loosely bound. They leave out the layer's own vibrations and the entropy of its arrangements. The products apart have no energy here, so no rise to them is counted.", "°C": [200, 300, 400], "forward": {"rev-vdW-DF2_zero_point_change_to_the_top_eV": 0.01, "rev-vdW-DF2_prefactor_over_the_top_at_300_°C_per_s": "3.7e+12", "log10_rate_constant_per_s": {"rev-vdW-DF2": [-18.0, -12.7, -8.9], "r²SCAN+rVV10": [-20.6, -14.8, -10.8], "optB88-vdW": [-17.8, -12.5, -8.8], "RPBE": [-14.9, -10.1, -6.8], "range": [5.7, 4.7, 4.0], "range_without_RPBE": [2.8, 2.3, 2.0]}}}, "in_rev-vdW-DF2": {"apart": {"MoH2Cp2*": "Mo to 4 Mo; C to 1 Mo (×3); C to 3 Mo; C to 2 Mo (×2); H to 1 Mo; H to 2 Mo", "O*": "O to 3 Mo"}, "along_the_path": {"before": {"eV_against_the_top_on_the_structures_mesh": -0.41, "parting_Mo1–C6_Å": 2.52, "forming_C2–O24_Å": 2.37, "bonded": "Mo to 5 Mo; C to 1 Mo (×4); C to 2 Mo; H to 2 Mo; H to 3 Mo; O to 3 Mo"}, "top": {"eV_against_the_top_on_the_structures_mesh": 0.0, "parting_Mo1–C6_Å": 2.54, "forming_C2–O24_Å": 1.73, "bonded": "Mo to 6 Mo; C to 1 Mo (×3); C to 2 Mo (×2); H to 2 Mo; H to 3 Mo; O to 3 Mo"}, "after": {"eV_against_the_top_on_the_structures_mesh": -0.06, "parting_Mo1–C6_Å": 2.55, "forming_C2–O24_Å": 1.51, "bonded": "Mo to 6 Mo; C to 1 Mo (×4); C to 2 Mo (×2); H to 2 Mo; H to 3 Mo; O to 3 Mo"}}, "at_the_top": {"bonds_to_the_slab_Å": {"Mo1–Mo(s)": [2.75, 2.8, 2.99, 3.01, 3.1, 3.44], "C4–Mo(s)": [2.27], "C6–Mo(s)": [2.28, 2.69], "C8–Mo(s)": [2.5, 2.63], "C10–Mo(s)": [2.31], "C20–Mo(s)": [2.59], "H22–Mo(s)": [1.92, 1.94], "H23–Mo(s)": [1.91, 2.05, 2.12], "O24–Mo(s)": [2.01, 2.03, 2.18]}, "own_bonds_Å": {"C2–C4": 1.47, "Mo1–C6": 2.54, "C4–C6": 1.49, "Mo1–H7": 1.91, "C6–H7": 1.17, "C6–C8": 1.46, "C2–C10": 1.47, "C8–C10": 1.46, "Mo1–C12": 2.32, "Mo1–C14": 2.37, "C12–C14": 1.43, "Mo1–C16": 2.39, "C14–C16": 1.42, "Mo1–C18": 2.35, "C16–C18": 1.43, "Mo1–C20": 2.3, "C12–C20": 1.44, "C18–C20": 1.44, "Mo1–H22": 1.91, "Mo1–H23": 2.07, "C2–O24": 1.73}, "bader_charge_e": -1.66, "bader_charges_e": {"Mo1": 0.78, "C2": 0.17, "C4": -0.21, "C6": -0.33, "C8": -0.18, "C10": -0.21, "C12": -0.11, "C14": -0.1, "C16": -0.1, "C18": -0.12, "C20": -0.23, "O24": -1.0}, "work_function_eV": {"the_layer_alone": 5.27, "with_it": 4.97}, "wavenumbers_cm-1": "338i 61 84 107 128 147 171 196 211 222 278 307 318 338 356 391 417 516 532 551 572 581 615 695 718 732 783 791 800 809 820 829 833 874 884 913 919 925 925 957 959 989 1007 1029 1042 1050 1097 1113 1121 1136 1207 1219 1243 1252 1291 1315 1318 1338 1348 1391 1404 1426 2211 2830 3032 3070 3097 3122 3125 3134 3155 3166", "to_the_nearest_spectators_Å": ["H5–O(l) 2.13", "H13–O(l) 2.30", "H13–O(l) 2.61"]}}, "notes": ["Some of the clean face's values are from a cell of another width.", "The clean face's top is no saddle."], "doubts": ["Some of these results are doubtful; see the notes after them."], "notes_on_the_results": {"doubts": ["MoH2Cp2* has a ring that lies on the surface, and holds its Mo by only one carbon, so it's well on the way to splitting.", "In rev-vdW-DF2 2 of 3 starts of MoH2Cp2* didn't stay as they were. The lowest of those became MoHCp2* + H*, 0.63 eV below the given state, which may be short-lived.", "On PET-MAD 7 of 56 starts of MoH2Cp2* broke up, so it may split where it reaches the slab, as most of those starts put it in a ready hole in the layer. Its state is only the lowest that stayed whole.", "MoH2Cp2* on the clean face has a ring that lies on the slab, and holds its Mo by only one carbon, so it's well on the way to splitting.", "On PET-MAD 18 of 112 starts of MoH2Cp2* on the clean face broke up, so it may split as it lands. Its state is only the lowest that stayed whole.", "Past the top the new bond has formed, but the products are still joined. DFT didn't follow the rest of the way, so the barrier may be too low."]}, "run_times": ["a search for a fragment's layers with the learned potential PET-MAD (139 atoms): 3,742 s on 16 vCPUs (AMD EPYC).", "anneals by molecular dynamics, and relaxations with a learned potential, and not DFT (117 atoms): 138 s on one shared H100.", "relaxations with a learned potential, and not DFT (117 atoms): 1 s on one shared H100.", "rev-vdW-DF2 relaxation of a slab in our DFT code, 5 runs (117 atoms): 170 to 453 s each on 16 vCPUs (AMD EPYC, Intel Xeon).", "rev-vdW-DF2 single point on a slab in our DFT code, with a search for lower electronic states, 4 runs (117 to 141 atoms): 123 to 1,597 s each on 16 vCPUs (AMD EPYC, Intel Xeon).", "a search for a fragment's poses with the learned potential PET-MAD (122 atoms): 1,407 s on 16 vCPUs (AMD EPYC).", "a search for a step's saddles with the learned potential PET-MAD, 3 runs (123 to 141 atoms): 5,199 to 8,703 s each on 16 vCPUs (AMD EPYC, Intel Xeon).", "a search for a fragment's poses among spectators with the learned potential PET-MAD (140 atoms): 1,596 s on 16 vCPUs (AMD EPYC).", "rev-vdW-DF2 search for a saddle and its ends in our DFT code, with the learned potential PET-MAD choosing the steps, 2 runs (141 atoms): 2,474 to 7,548 s each on 16 vCPUs (AMD EPYC).", "r²SCAN+rVV10 single point on a slab in our DFT code, with a search for lower electronic states, 2 runs (117 to 141 atoms): 395 to 620 s each on 16 vCPUs (AMD EPYC, Intel Xeon).", "optB88-vdW single point on a slab in our DFT code, with a search for lower electronic states, 2 runs (117 to 141 atoms): 105 to 109 s each on 16 vCPUs (AMD EPYC, Intel Xeon).", "RPBE single point on a slab in our DFT code, with a search for lower electronic states, 2 runs (117 to 141 atoms): 69 to 220 s each on 16 vCPUs (AMD EPYC, Intel Xeon).", "rev-vdW-DF2 force constants of an adsorbate by finite differences in our DFT code, 4 runs (141 atoms): 1,476 to 2,729 s each on 16 vCPUs (AMD EPYC, Intel Xeon)."]}